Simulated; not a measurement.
{"formula": "K3Cd2RhO6", "space_group": "C2/m", "property": "band gap", "method": {"name": "HSE06, without phonons or spin–orbit coupling", "program": "dft", "known_error": "In our one test on a magnet of a 4d or 5d metal HSE06's gap was about 2 eV wider than the measured one, and in 44 magnetic insulators of 3d metals it missed by 0.7 eV on average."}, "notes": ["Whether the gap is direct is judged in the zone of the magnetic cell, which is twice as large as the crystal's primitive cell and folds its bands.", "The remaining notes are on the crystal's structure and ground state.", "Without a U, r²SCAN can turn an insulating oxide or halide with moments into a metal.", "r²SCAN can give a metal moments that are too large, or that the real one lacks, and can choose the wrong order."], "caution": "Some of these results are doubtful; see the notes after them.", "values": {"band_gap_eV": 0.91, "gap_type": "indirect", "least_direct_gap_eV": 1.05}, "structure": {"cell": {"a": 5.775, "b": 9.989, "c": 6.241, "beta": 107.99}, "sites": [["K", "2a", 0, 0, 0], ["K", "4g", 0, 0.3272, 0], ["Cd", "4h", 0, 0.1661, 0.5], ["Rh", "2d", 0, 0.5, 0.5], ["O", "4i", 0.2745, 0, 0.6866], ["O", "8j", 0.2066, 0.3552, 0.6839]], "relaxed_in": "r²SCAN", "starting_structure": "a calculated one from the Alexandria database"}, "ground_state": {"method": "r²SCAN", "program": "dft", "energy_above_hull_meV_per_atom": 0, "band_gap_eV": 0.0, "magnetic_order": "antiferromagnetic", "kind_of_order_is_decided_in_this_method": false}, "notes_on_the_results": {"notes": ["HSE06 can hold up moments and open a false gap in a compound of a 4d or 5d metal that is really a metal, as many ruthenates and molybdates are.", "The structure was relaxed as a metal's, since r²SCAN leaves it no gap.", "The remaining notes are on the crystal's structure and ground state.", "The magnetic order is undecided, since the lowest states are too close to rank with confidence.", "The ground state leaves out spin–orbit coupling, which is strong on Rh, and can change or remove the moments, and with them the order and any gap."]}, "run_times": {"this_property": ["HSE06 single point with band energies (24 atoms, 50 k-points, bands at 16 k-points, spin-polarised): 4.4 min on 16 vCPUs (Intel Xeon).", "HSE06 single point with band energies (24 atoms, 50 k-points, bands at 16 k-points, spin-polarised): 99 s on 32 vCPUs (Intel Xeon).", "PBEsol+U single point, 6 runs (24 atoms, 9 k-points, spin-polarised): 14 to 23 s each on 4 vCPUs (Intel Xeon), summing to 1.8 min.", "PBEsol+U search for the lowest filling of the orbitals (24 atoms, 9 k-points, spin-polarised, light settings): 3.8 min on 4 vCPUs (Intel Xeon).", "Together these used 2.4 vCPU-hours."]}}